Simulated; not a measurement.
{"formula": "AgTaF6", "space_group": "P4_2/mcm", "property": "a calculation that gave no result", "of": {"calculation": "band gap's change with temperature"}, "method": {"name": "the non-adiabatic theory of Allen, Heine and Cardona, with r²SCAN's electrons and harmonic phonons from displaced atoms in a supercell", "program": "VASP 6.6.1, and our DFT code for the ground state and the response to a field"}, "notes": ["The remaining notes are on the crystal's structure and ground state.", "r²SCAN puts Cu's and Ag's filled d levels too high, so such a compound's gap is typically 1 to 2 eV too narrow, and can close.", "With spin–orbit coupling a gap in r²SCAN is usually too narrow, so it needn't be nearer the real one than the gap without."], "structure": {"cell": {"a": 5.009, "c": 9.374}, "sites": [["Ag", "2b", 0, 0, 0.25], ["Ta", "2c", 0.5, 0.5, 0], ["F", "4i", 0.2303, 0.2303, 0], ["F", "8o", 0.308, 0.308, 0.3574]], "relaxed_in": "r²SCAN", "starting_structure": "a measured one from the Crystallography Open Database"}, "ground_state": {"method": "r²SCAN", "program": "our DFT code", "energy_above_hull_meV_per_atom": 0, "magnetic_order": "none"}, "notes_on_the_results": {"notes": ["In r²SCAN it has an imaginary phonon, of 3i meV, away from Γ, so there are no harmonic vibrations to average over. So soft a mode depends on the functional and the meshes, and needn't mean that the crystal distorts. That phonon's wave vector is (0.5, 0.5, 0), in the reciprocal axes of the cell that is given."]}, "run_times": {"this_calculation": ["Our DFT code, r²SCAN single point (16 atoms, 75 k-points): 6 s on 4 vCPUs (AMD EPYC).", "Our DFT code, r²SCAN DFPT permittivity and Born charges with their ground state (16 atoms, 75 k-points, further k-points of its own for the field's response): 15 s on 16 vCPUs (AMD EPYC).", "The learned potential PET-OMAD, relaxation, and quasi-harmonic phonons in supercells (16-atom unit cell): 2.2 min on 4 vCPUs (Intel Xeon).", "The learned potential PET-MAD, relaxation, and quasi-harmonic phonons in supercells (16-atom unit cell): 4.2 min on 4 vCPUs (AMD EPYC)."]}}